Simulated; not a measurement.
{"formula": "C3H5N7O5", "space_group": "P2_1", "property": "spin–orbit splittings at the band edges", "method": {"name": "r²SCAN with spin–orbit coupling", "program": "dft", "known_error": "In our tests on 11 semiconductors with no atom heavier than tellurium, r²SCAN's split-off energies were typically 5% under the measured ones (in Carrier and Wei, arXiv:cond-mat/0403409), while its gaps are usually too narrow, and its spin splittings have had only one test against measurement (Sakano et al., arXiv:1205.3005)."}, "notes": ["The bands, and so the gap, were made self-consistent with spin–orbit coupling, with no atom moved.", "Coordinates of k are in the reciprocal axes of the conventional cell.", "The remaining notes are on the crystal's structure and ground state.", "In a crystal of molecules, the gap in r²SCAN+rVV10 was typically 35 to 45% narrower than by G₀W₀ in our tests."], "values": {"r²SCAN_gap_without_the_coupling_eV": 3.45, "r²SCAN_gap_with_the_coupling_eV": 3.45, "valence_top_at": "near k = (0.17, 0.33, −0.5)", "conduction_bottom_at": "near k = (0, 0.46, 0.42)", "valence_spin_splitting_meV": 0, "conduction_spin_splitting_meV": 0}, "structure": {"cell": {"a": 7.427, "b": 4.969, "c": 10.278, "beta": 95.83}, "sites": [["C", "2a", 0.1167, 0, 0.1642], ["C", "2a", 0.2753, 0.2248, 0.0362], ["C", "2a", 0.3448, 0.6037, 0.6884], ["H", "2a", 0.0515, 0.9449, 0.2494], ["H", "2a", 0.2449, 0.3783, 0.2234], ["H", "2a", 0.2418, 0.921, 0.8912], ["H", "2a", 0.3085, 0.7183, 0.489], ["H", "2a", 0.3537, 0.3767, 0.9931], ["O", "2a", 0.1023, 0.039, 0.6885], ["O", "2a", 0.12, 0.0843, 0.4796], ["O", "2a", 0.3114, 0.6369, 0.8011], ["O", "2a", 0.3407, 0.6057, 0.3351], ["O", "2a", 0.4976, 0.1832, 0.8246], ["N", "2a", 0.1183, 0.8527, 0.0589], ["N", "2a", 0.1586, 0.973, 0.5851], ["N", "2a", 0.2138, 0.2297, 0.1537], ["N", "2a", 0.2175, 0.9979, 0.9807], ["N", "2a", 0.2742, 0.7617, 0.582], ["N", "2a", 0.4593, 0.4254, 0.6357], ["N", "2a", 0.4638, 0.7385, 0.2864]], "relaxed_in": "r²SCAN+rVV10", "starting_structure": "a measured one from the Crystallography Open Database"}, "ground_state": {"method": "r²SCAN+rVV10", "program": "dft", "energy_above_hull_meV_per_atom": 502, "magnetic_order": "none"}, "notes_on_the_results": {"notes": ["Without the coupling, neither edge is a threefold level that lies clear of the other bands, so no split-off energy is given.", "Spins at the valence edge: the band's two branches lie within 1 meV of each other. The edge is a valley away from the k-points at which time reversal makes them meet, so it has no linear coefficient.", "Spins at the conduction edge: the band's two branches lie within 1 meV of each other. The edge lies 0.073 Å⁻¹ from the zone-boundary point k = (0, 0.5, 0.5), where time reversal makes them meet, and 3.2 meV lower than the band there. That is more than the splitting, so the edge has been moved by something else, and no linear coefficient describes it."]}, "run_times": {"this_property": ["r²SCAN single point (40 atoms, 24 k-points): 28 s on 4 vCPUs (Intel Xeon).", "r²SCAN single point (40 atoms, 100 k-points): 21 s on 16 vCPUs (Intel Xeon).", "r²SCAN single point with band energies, 3 runs (40 atoms, 24 k-points): from 11 s (bands at 10 k-points) to 34 s (bands at 76 k-points) on 16 vCPUs, summing to 57 s.", "r²SCAN+SOC single point with band energies (40 atoms, 24 k-points, with a search for the band edges over many further k-points): 3.7 min on 16 vCPUs (Intel Xeon).", "Together these used 82 vCPU-minutes."]}}